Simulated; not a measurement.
{"formula": "Mo2P3", "space_group": "C2/m", "property": "orbital make-up of the electronic states", "method": {"name": "r²SCAN, with Löwdin's projections of the states", "program": "our DFT code", "known_error": "In our tests on 61 crystals, our DFT code and VASP agreed within 0.05 eV on a centre and 1 point on a share nine times in ten, but another choice of orbitals often changes a share by 10 to 60% of itself, and typically moves a centre by 0.1 eV, or by 0.3 for an early metal's d and 0.7 for a metal's p."}, "notes": ["Our DFT code projects the states on free atoms' orbitals, made orthogonal by Löwdin's method, and our own script averages over energy, so counts and shares are approximate.", "A shell's centre is the mean energy of the middle 80% of its filled states, over all its element's atoms, and its marks are the means around their 10% and 90% points. Its count includes its share of the bonds, so a formally empty shell has one too.", "Energies are from the Fermi level, and states are counted down to −17 eV. A shell may have gaps between its marks, so its centre is a mean and needn't be a level. Weight in a distant band can pull a mark far out, and the centre too.", "Densities of states are of both spins, and are converged to about 5%, except beside narrow peaks and in dips. Those at the Fermi level are averaged over about 0.1 eV, so beside a steep edge they take in its tail.", "The rest of the states lies in shells that aren't named, such as most elements' outer s, or in no orbital, as between the atoms. Most metals' empty p shells aren't projected on, so their neighbours' counts and shares take in part of that weight."], "caution": "The crystal's structure or ground state is in some doubt; see the notes after the results.", "values": {"filled_shells": {"Mo 4d": {"electrons_per_atom": 5.4, "centre_eV": -3.01, "lower_mark_eV": -7.5, "upper_mark_eV": -0.8}, "P 3p": {"electrons_per_atom": 3.4, "centre_eV": -3.84, "lower_mark_eV": -6.9, "upper_mark_eV": -1.4}}, "states_at_the_fermi_level_per_eV_per_atom": 0.3, "mean_states_per_eV_per_atom_in_ranges_from_the_fermi_level": {"−1.5 to 0 eV": 0.5, "−0.3 to 0 eV": 0.39, "0 to 0.3 eV": 0.31, "0 to 1.5 eV": 0.38}, "shares_at_the_fermi_level_percent": {"Mo 4d": 68, "P 3p": 26, "the rest": 6}, "states_at_the_fermi_level_per_eV_per_atom_of_its_element": {"Mo 4d": 0.52, "P 3p": 0.13}}, "structure": {"cell": {"a": 12.795, "b": 3.18, "c": 9.301, "beta": 124.77}, "sites": [["Mo", "4i", 0.1439, 0, 0.359], ["Mo", "4i", 0.2492, 0, 0.1319], ["P", "4i", 0.0912, 0, 0.8178], ["P", "4i", 0.3707, 0, 0.4572], ["P", "4i", 0.4022, 0, 0.8785]], "relaxed_in": "r²SCAN", "starting_structure": "a calculated one from the Alexandria database"}, "ground_state": {"method": "r²SCAN", "program": "our DFT code", "energy_above_hull_meV_per_atom": 81, "magnetic_order": "none"}, "notes_on_the_results": {"notes": ["Within 1.5 eV of the Fermi level the density of states, per eV and atom and averaged over about 0.1 eV, is highest (0.89) at −1.35 eV. Within 1.5 eV of the Fermi level it is lowest (0.29) at +0.05 eV.", "The remaining notes are on the crystal's structure and ground state.", "Another structure of this formula, one from OQMD in space group P-6m2, lies 71 meV per atom below the crystal."]}, "run_times": {"this_property": ["Our DFT code, r²SCAN single point with density of states (10 atoms, 12×12×12 k-mesh, 22×22×22 k-mesh for the density of states): 86 s on 16 vCPUs (AMD EPYC)."]}}